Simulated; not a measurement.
{"formula": "Cs3Ru2OCl10", "space_group": "I4/mmm", "property": "orbital make-up of the electronic states", "method": {"name": "r²SCAN+rVV10, with Löwdin's projections of the states", "program": "our DFT code", "known_error": "In our tests on 61 crystals, our DFT code and VASP agreed within 0.05 eV on a centre and 1 point on a share nine times in ten, but another choice of orbitals often changes a share by 10 to 60% of itself, and typically moves a centre by 0.1 eV, or by 0.3 for an early metal's d and 0.7 for a metal's p."}, "notes": ["Our DFT code projects the states on free atoms' orbitals, made orthogonal by Löwdin's method, and our own script averages over energy, so counts and shares are approximate.", "A shell's centre is the mean energy of the middle 80% of its filled states, over all its element's atoms, and its marks are the means around their 10% and 90% points. Its count includes its share of the bonds, so a formally empty shell has one too.", "What a shell has below the lowest energy that is counted, as in the 2s bands of N, O and F, is left out, so its count can be short.", "Energies are from the Fermi level, and states are counted down to −12 eV, or −17 for Cs 5p. A shell may have gaps between its marks, so its centre is a mean and needn't be a level. Weight in a distant band can pull a mark far out, and the centre too.", "Densities of states are of both spins, and are converged to about 5%, except beside narrow peaks and in dips. Those at the Fermi level are averaged over about 0.1 eV, so beside a steep edge they take in its tail.", "The empty d shell of Cs isn't projected on, though those of Ca, Sr and Ba are. So the other atoms' figures take in part of that weight, and can read up to about a fifth higher than they would beside one of those three.", "The rest of the states lies in shells that aren't named, such as most elements' outer s, or in no orbital, as between the atoms. Most metals' empty p shells aren't projected on, so their neighbours' counts and shares take in part of that weight.", "These states are calculated without spin–orbit coupling, which would split Cs 5p.", "The remaining notes are on the crystal's structure and ground state.", "Without a U, r²SCAN+rVV10 can turn an insulating oxide or halide with moments into a metal.", "r²SCAN+rVV10 can give a metal moments that are too large, or that the real one lacks, and can choose the wrong order."], "caution": "The crystal's structure or ground state is in some doubt; see the notes after the results.", "structure": {"cell": {"a": 7.335, "c": 17.205}, "sites": [["Cs", "2a", 0, 0, 0], ["Cs", "4d", 0, 0.5, 0.25], ["Ru", "4e", 0, 0, 0.3948], ["O", "2b", 0, 0, 0.5], ["Cl", "4e", 0, 0, 0.2581], ["Cl", "16m", 0.2256, 0.2256, 0.3893]], "relaxed_in": "r²SCAN+rVV10", "starting_structure": "a calculated one, made by putting other elements into a structure from the Materials Project or the Crystallography Open Database and relaxing it with the learned potential PET-OMat"}, "values": {"filled_shells": {"Cs 5p": {"electrons_per_atom": 6.0, "centre_eV": -6.74, "lower_mark_eV": -7.0, "upper_mark_eV": -6.0}, "Ru 4d": {"electrons_per_atom": 6.1, "centre_eV": -3.82, "lower_mark_eV": -6.4, "upper_mark_eV": -0.8}, "O 2p": {"electrons_per_atom": 4.5, "centre_eV": -5.37, "lower_mark_eV": -7.9, "upper_mark_eV": -1.8}, "Cl 3p": {"electrons_per_atom": 5.4, "centre_eV": -2.39, "lower_mark_eV": -4.5, "upper_mark_eV": -1.2}}, "states_at_the_fermi_level_per_eV_per_atom": 0.48, "mean_states_per_eV_per_atom_in_ranges_from_the_fermi_level": {"−1.5 to 0 eV": 0.69, "−0.3 to 0 eV": 0.2, "0 to 0.3 eV": 0.22, "0 to 1.5 eV": 0.21}, "shares_at_the_fermi_level_percent": {"Ru 4d": 60, "Cl 3p": 38, "the rest": 2}, "states_at_the_fermi_level_per_eV_per_atom_of_its_element": {"Ru 4d": 2.3, "O 2p": 0.001, "Cl 3p": 0.3}}, "ground_state": {"method": "r²SCAN+rVV10", "program": "our DFT code", "energy_above_hull_meV_per_atom": 17, "magnetic_order": "antiferromagnetic"}, "notes_on_the_results": {"notes": ["Within 1.5 eV of the Fermi level the density of states, per eV and atom and averaged over about 0.1 eV, is highest (2.36) at −1.45 eV. It stays above half of that from −1.88 to −1.27 eV, which reaches beyond those 1.5 eV. Unaveraged, it is under 0.002, as in a gap or a very light band, from about +0.83 to +1.58 eV.", "The remaining notes are on the crystal's structure and ground state.", "The Ru ions lie on a symmetry axis and, by a rough count from the net moment, may have their d level partly filled. Uniform strains that split it led to no clearly lower state, but no run started from a Jahn–Teller distortion that alternates from ion to ion. So r²SCAN+rVV10 could have missed a gap that needs such a distortion, or an order of the orbitals or charges.", "The ground state's Fermi level lies about 0.2 eV above a gap of about 0.7 eV, with 1 electron between them for every 16 atoms, and about 0.1 eV below a gap of about 0.6 eV, with 1 hole between them for every 16 atoms.", "The ground state leaves out spin–orbit coupling, which is strong on Ru, and can change or remove the moments, and with them the order and any gap."]}, "run_times": {"this_property": ["Our DFT code, r²SCAN+rVV10 single point with density of states (16 atoms, 6×6×6 k-mesh, 10×10×10 k-mesh for the density of states, spin-polarised): 4.9 min on 16 vCPUs (Intel Xeon)."]}}